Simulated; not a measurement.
{"formula": "Ag3Cr(NH3)6(CN)6·2H2O", "space_group": "P-1", "property": "lattice thermal conductivity", "of": {"temperature_K": 300}, "method": {"name": "the phonons' Boltzmann equation with three-phonon, four-phonon and isotope scattering but none by spins, and wave-like tunnelling between branches, on forces from r²SCAN+rVV10", "program": "The DFT code, phono3py 4.13 and FourPhonon 1.3, with our own scripts for the force constants", "known_error": "In our tests near 300 K, some in PBEsol, crystals that were too anharmonic for this method or had imaginary modes came out at 0.3 to 4 times the measured value."}, "notes": ["The crystal is taken as perfectly ordered, and any mixing of its elements on one kind of site, as in a solid solution, would usually lower the conductivity, and greatly if their masses differ widely.", "The forces are those of the ferromagnetic state that was calculated, at 0 K. Heat that the spins carry is left out, and so is their scattering of phonons. That scattering would lower the lattice's part, above all where the spins are disordered. In our test at 300 K, MnF₂, MnO and MnTe, and NiO and Fe₂O₃ with a U, came out at 0.7 to 1.4 times their measured conductivities, but Cr₂O₃ at 3.4 times.", "An element's sites are numbered in the order in which the structure lists them.", "Wavevectors q are in the reciprocal axes of the conventional cell.", "The remaining notes are on the crystal's structure and ground state.", "Without a U, the gap in r²SCAN+rVV10 of a compound with moments on an open d shell can be several times too narrow.", "r²SCAN+rVV10 can choose the wrong magnetic order, or give one to a crystal that really has none."], "caution": "Some of these results are doubtful; see the notes after them.", "values": {"conductivity_W_per_m_K": null}, "structure": {"cell": {"a": 6.945, "b": 7.824, "c": 8.831, "alpha": 88.46, "beta": 88.83, "gamma": 74.87}, "sites": [["Ag", "1a", 0, 0, 0], ["Ag", "2i", 0.4431, 0.8051, 0.9742], ["Cr", "1g", 0, 0.5, 0.5], ["C", "2i", 0.0883, 0.2167, 0.0622], ["C", "2i", 0.3846, 0.9349, 0.7686], ["C", "2i", 0.4654, 0.6737, 0.1798], ["O", "2i", 0.1551, 0.9798, 0.3758], ["N", "2i", 0.0138, 0.3514, 0.7007], ["N", "2i", 0.1487, 0.334, 0.1005], ["N", "2i", 0.1453, 0.6677, 0.6002], ["N", "2i", 0.2721, 0.3415, 0.429], ["N", "2i", 0.3458, 0.0041, 0.6508], ["N", "2i", 0.4765, 0.605, 0.299], ["H", "2i", 0.0627, 0.5726, 0.2137], ["H", "2i", 0.0516, 0.7879, 0.6276], ["H", "2i", 0.0433, 0.7555, 0.3105], ["H", "2i", 0.1563, 0.3016, 0.7369], ["H", "2i", 0.2507, 0.6937, 0.5277], ["H", "2i", 0.2576, 0.2889, 0.3267], ["H", "2i", 0.2199, 0.9883, 0.4721], ["H", "2i", 0.2194, 0.6135, 0.6954], ["H", "2i", 0.3342, 0.2393, 0.5015], ["H", "2i", 0.2643, 0.9555, 0.3032], ["H", "2i", 0.3724, 0.4153, 0.4106]], "relaxed_in": "r²SCAN+rVV10", "starting_structure": "a calculated one from the Materials Cloud three-dimensional crystals database, as copied in the data set Massive Atomic Diversity"}, "ground_state": {"method": "r²SCAN+rVV10", "program": "dft", "energy_above_hull_meV_per_atom": 151, "magnetic_order": "ferromagnetic", "kind_of_order_is_decided_in_this_method": false}, "notes_on_the_results": {"notes": ["The conductivity isn't settled, since at 300 K the calculated widths of its phonons are on average 88.4% of their frequencies, counting none as over 100%, and we trust this perturbation theory only up to 8%. Without four-phonon scattering, whose calculated rates are unsure once they are so high, the mean width would be 9.4%. The fitted force constants give no imaginary phonon.", "The mesh of phonons is too coarse for it. Much of the heat would pass by tunnelling between modes, which this method overestimates in a crystal of weakly bound layers, chains or molecules. The solution itself came to 3.10 W/(m K), as a mean over directions. That and the figures below may be far off, and count as no values. In our tests, crystals that were too anharmonic mostly came out at 0.4 to 0.9 times their measured conductivities, but CuI at 4 times. The force constants were fitted to the forces in 142 randomly displaced supercells, with Born charges found by perturbation theory with PBEsol+U, on the crystal as relaxed in that, with a U of 2.8 eV on Cr.", "By direction, the solution came to 2.72 W/(m K) along a, 2.93 along b and 3.82 along c, and its principal values are 2.31, 3.10 and 3.89. The lowest lies 31° from the normal to b and c. The lowest isn't settled, since much of it is tunnelling between modes, which this method overestimates across weakly bound layers or chains. The middle principal value, 3.10, may be too high, since 99% of it is tunnelling between modes, which this method overestimates across weakly bound chains or molecules.", "The heat capacity is 2.18 MJ/(m³ K). In displacements as large as classical thermal motion's, the cubic forces are 20% of the harmonic ones. The strongest bonds set that figure, which says little of a loosely held atom. Over all the modes, most of which carry little heat, the phonons' widths are on average 88.4% of their frequencies, and would be 9.4% without four-phonon scattering. Four-phonon collisions make 88% of the scattering of those that carry the heat.", "Half of the heat is carried by phonons below 26 cm⁻¹, and nine tenths below 99, in a spectrum that reaches 3763 and whose widest gap runs from 2193 to 3317. Half is carried by free paths of over 0.44 nm, in modes that hold 0.44% of the heat capacity. Half is carried by phonons that are faster than 1.4 km/s, and half by those that live longer than 0.32 ps. These medians follow whichever modes still carry the heat, so more scattering can raise them.", "By frequency, in steps of 20 cm⁻¹ from zero, the shares of the heat are 37, 30, 12, 9, 3, 2, 2 and 2%, with 4% above 160. By branch, counted from the lowest at each wavevector, the first 6 carry 16, 39, 10, 1, 1 and 3%, and the other 132 together 31%.", "These are the 8 modes with the largest shares of the heat on this mesh of 75 wavevectors, each with its number of equivalent wavevectors, its frequency, speed and lifetime, and their joint share: branch 2 at q = (1/5, 0, 0), ×2, 17 cm⁻¹, 1.8 km/s, 2.0 ps, 14.4%; branch 2 at q = (1/5, 1/5, 0), ×2, 17 cm⁻¹, 1.8 km/s, 0.91 ps, 7.0%; branch 2 at q = (0, 0, 1/3), ×2, 21 cm⁻¹, 1.7 km/s, 0.59 ps, 6.2%; branch 1 at q = (0, 1/5, 0), ×2, 15 cm⁻¹, 1.4 km/s, 1.1 ps, 4.0%; branch 3 at q = (1/5, −1/5, 0), ×2, 29 cm⁻¹, 1.9 km/s, 0.54 ps, 3.5%; branch 2 at q = (0, 1/5, 0), ×2, 17 cm⁻¹, 1.9 km/s, 0.42 ps, 3.2%; branch 10 at q = (1/5, 0, −1/3), ×2, 59 cm⁻¹, 2.4 km/s, 0.18 ps, 2.6%; branch 1 at q = (1/5, 1/5, 0), ×2, 16 cm⁻¹, 1.3 km/s, 0.60 ps, 2.4%. The modes nearest Γ also stand for the longer waves that the mesh misses, so their shares, and those of the lowest frequencies, depend on the mesh. The four-phonon rates are sampled at random, so the lifetime and share of a mode that is scattered mostly that way can be far off.", "It would be 7% higher without four-phonon scattering, the same with one isotope of each element, and the same by relaxation times. Tunnelling between modes gives 99% of it, or 3.1 W/(m K), which is left out of the shares of the heat above. In grains of 100 nm, whose walls scatter every phonon, it is 3.10 W/(m K), or 100% as much. That includes 3.1 W/(m K) of tunnelling, which was calculated again with the walls' scattering added to the modes' widths. Of the heat in those grains, tunnelling aside, half is carried below 26 cm⁻¹ and nine tenths below 99, and the lowest three branches carry 65%. Tunnelling isn't calculated again for the mean values without four-phonon scattering and with one isotope of each element, but is held at 3.1 W/(m K).", "By the fitted force constants, the lowest optical mode at Γ is 34 cm⁻¹, with 52% of its kinetic energy on Ag (30% on Ag1 and 22% on Ag2) and 31% on N; and the lowest mode of the waves that double the cell, at q = (0, 1/2, 1/2), is 19 cm⁻¹, with 86% of its kinetic energy on Ag (56% on Ag2 and 31% on Ag1). Under 40 cm⁻¹ the fit can be off by tens of cm⁻¹, and can hide a weak instability. A mode can be low because its atoms are heavy, so these shares needn't show which atom is held most loosely.", "At 300 K its phonons are strongly damped. Heat then also shifts their frequencies, which is left out, and can change the value by a third or more. The widths and the four-phonon share may be too high, and the conductivity too low, since the crystal has stiff bonds, with phonons up to 3763 cm⁻¹, and where such bonds swing, as in a molecular ion, this method can overstate four-phonon scattering. Hydrogen's zero-point motion is large, and its effect on the force constants is left out. In our test, r²SCAN gave LiH 1.5 times its measured conductivity, and NaH 3 times a pressed pellet's.", "A separate calculation of its harmonic spectrum, by frozen waves, found no imaginary mode at its own wavevectors.", "The remaining notes are on the crystal's structure and ground state.", "The crystal's relaxation moved far from the starting structure.", "The magnetic order is undecided, since the lowest states are too close to rank with confidence."]}, "run_times": {"this_property": ["Drawing of randomly displaced supercells: 14 s on 4 vCPUs (Intel Xeon).", "r²SCAN+rVV10 single point, 146 runs (spin-polarised): from 16 s (138 atoms, 2 k-points) to 2.0 min (184 atoms, 4 k-points) on 16 vCPUs, summing to 1.8 h.", "PBEsol+U single point (46 atoms, 24 k-points, spin-polarised): 16 s on 16 vCPUs (Intel Xeon).", "PBEsol+U relaxation, 3 runs (46 atoms, spin-polarised): from 23 s (24 k-points, 2 steps) to 87 s (24 k-points, 15 steps) on 16 vCPUs (Intel Xeon), summing to 2.6 min.", "PBEsol+U single point with band energies, 3 runs (46 atoms, 80 k-points, spin-polarised): from 43 s (bands at 60 k-points) to 69 s (bands at 107 k-points) on 16 vCPUs, summing to 2.7 min.", "PBEsol+U DFPT permittivity and Born charges with their ground state (46 atoms, 36 k-points, further k-points of its own for the field's response, spin-polarised): 3.5 min on 16 vCPUs (Intel Xeon).", "phono3py and FourPhonon, phonon Boltzmann transport with three-phonon scattering and randomly sampled four-phonon processes, after a fit of force constants to given forces (46 atoms, 75 three-phonon q-points): 1.7 h on 16 vCPUs (Intel Xeon).", "Together these used 60 vCPU-hours."]}}